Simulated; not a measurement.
{"formula": "Zr15VO32", "space_group": "P1", "property": "piezoelectric response", "method": {"name": "r²SCAN+U (U = 1 eV on V), from the Berry phases and stresses of strained cells, the Born charges and the vibrations at Γ, at 0 K, with those charges from Berry phases, and with the electronic permittivity in HSE06, in its magnetic order", "program": "dft", "known_error": "In our tests of r²SCAN on three crystals like wurtzite, d₃₃ was 2 to 20% from the measured one, and a soft crystal's coefficients, or those whose electrons' and atoms' parts largely cancel, can be much further off; none of those tests was on a magnet."}, "notes": ["Perturbation theory here doesn't take r²SCAN with spin, so the electronic permittivity, on which k² and g rest in part, is HSE06's. In our tests HSE06's electronic permittivity was 5% below the measured one in MnO, and 7 to 25% below PBEsol+U's in four oxides.", "But for a few atoms, the crystal's cell is nearly 4 copies of a smaller one. The smaller cell's bands and phonon branches are folded into this one's zone, so a gap may be direct, or a state or mode lie at Γ, only by that folding.", "The coefficients are the independent ones of one domain, in Voigt's notation, with x along a and y in the plane of a and b. e is for a held strain, and d for a free crystal. Both change sign in the inverted crystal.", "The remaining notes are on the crystal's structure and ground state.", "r²SCAN+U can choose the wrong magnetic order, or give one to a crystal that really has none.", "A U can give moments to a compound with one d electron that really has none, as it does the metal SrVO₃, and VO₂, whose ions really pair."], "caution": "Some of these results are doubtful; see the notes after them.", "values": {"largest_longitudinal_e_C_per_m2": 0.46, "largest_longitudinal_d_pC_per_N": 1.9, "largest_shear_d_pC_per_N": 3.4, "size_of_hydrostatic_d_pC_per_N": 1.3, "largest_longitudinal_g_mV_m_per_N": 10.5, "largest_thickness_coupling_k2_percent": 0.3, "largest_shear_thickness_coupling_k2_percent": 0.5, "largest_clamped_film_e31f_C_per_m2": 0.33, "largest_harvesting_figure_GPa": 0.58, "e_C_per_m2": {"e11": -0.16, "e12": -0.15, "e13": -0.13, "e14": -0.14, "e15": 0.16, "e16": -0.26, "e21": -0.09, "e22": -0.24, "e23": -0.21, "e24": -0.1, "e25": -0.17, "e26": 0.01, "e31": 0.18, "e32": 0.06, "e33": 0.11, "e34": -0.07, "e35": -0.12, "e36": -0.04}, "d_pC_per_N": {"d11": -0.4, "d12": 0.0, "d13": -0.3, "d14": -1.5, "d15": 1.8, "d16": -2.1, "d21": 0.4, "d22": -0.5, "d23": -0.8, "d24": -1.2, "d25": -2.2, "d26": 0.1, "d31": 0.5, "d32": 0.0, "d33": 0.1, "d34": -0.8, "d35": -1.7, "d36": -0.4}}, "structure": {"cell": {"a": 5.176, "b": 10.287, "c": 10.709, "alpha": 98.96, "beta": 90.37, "gamma": 90.63}, "sites": [["Zr", "1a", 0, 0, 0], ["Zr", "1a", 0.0085, 0.0003, 0.5019], ["Zr", "1a", -0.002, 0.5074, 0.0067], ["Zr", "1a", 0.4194, 0.997, 0.7527], ["Zr", "1a", 0.4226, 0.5014, 0.254], ["Zr", "1a", 0.4222, 0.0012, 0.2502], ["Zr", "1a", 0.4922, 0.7256, 0.0388], ["Zr", "1a", 0.5141, 0.223, 0.5391], ["Zr", "1a", 0.5067, 0.7232, 0.5465], ["Zr", "1a", 0.5066, 0.2296, 0.0397], ["Zr", "1a", 0.914, 0.7165, 0.7937], ["Zr", "1a", 0.9181, 0.7271, 0.2932], ["Zr", "1a", 0.9265, 0.225, 0.7896], ["Zr", "1a", 0.9265, 0.2259, 0.2897], ["Zr", "1a", 1.0089, 0.5026, 0.5065], ["V", "1a", 0.4219, 0.4804, 0.7384], ["O", "1a", 0.1376, 0.8944, 0.8248], ["O", "1a", 0.1421, 0.8961, 0.3256], ["O", "1a", 0.1501, 0.3947, 0.3271], ["O", "1a", 0.1781, 0.4075, 0.8179], ["O", "1a", 0.2149, 0.14, 0.6591], ["O", "1a", 0.2068, 0.6373, 0.1666], ["O", "1a", 0.2091, 0.1404, 0.1577], ["O", "1a", 0.22, 0.6283, 0.6684], ["O", "1a", 0.1743, 0.6532, 0.9271], ["O", "1a", 0.2181, 0.1406, 0.9074], ["O", "1a", 0.2177, 0.6392, 0.4149], ["O", "1a", 0.2247, 0.1386, 0.4082], ["O", "1a", 0.2849, 0.3978, 0.0721], ["O", "1a", 0.284, 0.8942, 0.5755], ["O", "1a", 0.2768, 0.897, 0.0758], ["O", "1a", 0.304, 0.3962, 0.5751], ["O", "1a", 0.6594, 0.3396, 0.7161], ["O", "1a", 0.6399, 0.8323, 0.2186], ["O", "1a", 0.6502, 0.3342, 0.2162], ["O", "1a", 0.6449, 0.8319, 0.7193], ["O", "1a", 0.6702, 0.5839, 0.879], ["O", "1a", 0.7074, 0.0919, 0.882], ["O", "1a", 0.7087, 0.5877, 0.3862], ["O", "1a", 0.712, 0.0883, 0.3835], ["O", "1a", 0.7261, 0.092, 0.6354], ["O", "1a", 0.7248, 0.5863, 0.6343], ["O", "1a", 0.7179, 0.0906, 0.1324], ["O", "1a", 0.7175, 0.5912, 0.1341], ["O", "1a", 0.7821, 0.8321, 0.4701], ["O", "1a", 0.7671, 0.8337, 0.9665], ["O", "1a", 0.7946, 0.3299, 0.4688], ["O", "1a", 0.7941, 0.3325, 0.9624]], "relaxed_in": "r²SCAN+U (U = 1 eV on V)", "starting_structure": "a calculated one from the Materials Project"}, "ground_state": {"method": "r²SCAN+U", "program": "dft", "energy_above_hull_meV_per_atom": 17, "magnetic_order": "ferromagnetic", "kind_of_order_is_decided_in_this_method": false}, "notes_on_the_results": {"notes": ["Those differ slightly, which adds to the error of any difference between the runs, and can by itself fail a check.", "Elastic constants, with the atoms free and no field: C₁₁ = 352, C₁₂ = 168, C₁₃ = 173, C₂₂ = 335, C₂₃ = 109, C₃₃ = 295, C₄₄ = 83.1, C₅₅ = 79.0 and C₆₆ = 115 GPa, among others.", "The longitudinal e is largest in size along (x, y, z) = (0.57, 0.73, 0.38), at −0.46 C/m². Of that, +0.01 comes from the electrons with the atoms held, and −0.47 from the atoms' shifts.", "A plate's most nearly longitudinal thickness vibration has a coupling k² of up to 0.3%, with the plate's normal along (x, y, z) = (−0.73, −0.12, 0.67). Along it, the static permittivity with the cell held is 19.1, and the stiffness against stretching is 321 GPa. A shear thickness vibration's k² is up to 0.5%, with the normal along (x, y, z) = (−0.86, 0.51, 0.04). Its motion is along (x, y, z) = (−0.18, −0.30, 0.94), with an e of 0.27 C/m² in size and a stiffness at zero field of 80.0 GPa. The static permittivity along that normal is 21.7.", "In a film that its substrate holds in the plane, the transverse coefficient e₃₁,f, which is the charge on its faces for a stretch in the plane, is up to 0.33 C/m² in size, with the film's normal along (x, y, z) = (−0.64, 0.43, 0.63). With that normal, e₃₁,f is −0.33 C/m² for a stretch along (x, y, z) = (0.58, −0.27, 0.77), against +0.10 for one across that. Of the −0.33, −0.01 comes from the electrons with the atoms held, and −0.32 from the atoms' shifts. The harvesting figure e₃₁,f²/ε is up to 0.58 GPa, with the normal along (x, y, z) = (−0.65, 0.39, 0.65), where the film's relative permittivity is 20.6.", "In size, the largest longitudinal d is 1.9 pC/N, along (x, y, z) = (0.42, 0.66, 0.63). The largest voltage coefficient g of a plate with electrodes on its faces, which is d over the free crystal's permittivity, both along its normal, is 10.5 mV m/N, along (x, y, z) = (0.42, 0.62, 0.66). The largest shear coefficient of any cut is 3.4 pC/N in size, with the field along (x, y, z) = (−0.93, 0.35, 0.11), and the shear in a plane that contains the field. The hydrostatic coefficient, which is the polarisation that an equal pressure on all sides gives, is 1.3 pC/N in size.", "For comparison, the crystal was relaxed again and calculated wholly in PBEsol, with a U of 2.4 eV on V. Its volume there is 2.0% smaller. Its gap on the k-mesh is then 1.42 eV. That gives a largest longitudinal e of 0.46 C/m² and d of 1.9 pC/N. That relaxation, and any run in PBEsol with phonons or Berry phases, count in this record's times, but not in its values.", "The remaining notes are on the crystal's structure and ground state.", "The magnetic order is undecided, since the lowest states are too close to rank with confidence."]}, "run_times": {"this_property": ["r²SCAN+U finite-difference Γ-point phonons with their ground state (48 atoms, 36 k-points, spin-polarised): 5.5 h on 16 vCPUs (AMD EPYC).", "r²SCAN+U single point with Berry-phase polarisation, 77 runs (48 atoms, 54 k-points, spin-polarised): 51 to 59 s each on one H100 GPU, summing to 69 min.", "r²SCAN+U single point with Berry-phase polarisation, 212 runs (48 atoms, 54 k-points, spin-polarised): 4.8 to 25 min each on 16 vCPUs, summing to 38 h.", "HSE06 single point (48 atoms, 8 k-points, spin-polarised): 22 min on 16 vCPUs (AMD EPYC).", "HSE06 DFPT permittivity and Born charges with their ground state (48 atoms, 8 k-points, spin-polarised): 43 min on 32 vCPUs (AMD EPYC).", "r²SCAN+U single point with Berry-phase polarisation, 13 runs (48 atoms, 84 k-points, spin-polarised): 3.5 to 7.8 min each on 16 vCPUs (Intel Xeon), summing to 66 min.", "PBEsol+U single point (48 atoms, 20 k-points, spin-polarised): 45 s on 16 vCPUs (AMD EPYC).", "PBEsol+U single point, 2 runs (48 atoms, spin-polarised): 59 s (20 k-points) and 5.0 min (72 k-points) on 4 vCPUs (Intel Xeon 6975P-C).", "PBEsol+U search for the lowest filling of the orbitals (48 atoms, 6 k-points, spin-polarised, light settings): 64 s on 4 vCPUs (Intel Xeon 6975P-C).", "PBEsol+U relaxation (48 atoms, 20 k-points, spin-polarised, 10 steps): 3.3 min on 4 vCPUs (AMD EPYC 9R45).", "PBEsol+U single point with band energies, 2 runs (48 atoms, 72 k-points, spin-polarised): 2.2 min (bands at 97 k-points) and 2.4 min (bands at 52 k-points) on 16 vCPUs (AMD EPYC).", "PBEsol+U DFPT Γ-point phonons, permittivity and Born charges with their ground state (48 atoms, 48 k-points, 96-point k-mesh for the field's response in a reduced basis, spin-polarised): 10 h on 32 vCPUs (AMD EPYC).", "PBEsol+U single point with Berry-phase polarisation, 13 runs (48 atoms, 112 k-points, spin-polarised): 3.3 to 5.6 min each on 16 vCPUs (Intel Xeon), summing to 56 min.", "Together these used 1072 vCPU-hours and 69 min of an H100."]}}